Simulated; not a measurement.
{"formula": "BaSr2O3", "space_group": "Immm", "property": "point defect", "of": {"defect": "La on Sr's site"}, "method": {"name": "HSE06 supercell at one k-point, with the atoms held where r²SCAN left them after a search in PBEsol, and corrected for its size", "program": "VASP 6.6.1, with our DFT code for the band gap and the permittivities, and pydefect 0.10.1 for the correction"}, "notes": ["Charges from +2 to −1 were calculated, in a supercell of 54 atoms whose images lie 11.2 Å apart. There, at one mean-value k-point, away from Γ, VASP relaxed twelve defect structures with PBEsol, and then, with r²SCAN, the best at each charge that the defect held. A relaxation stops, often at its first step in the second functional, once it is predicted to gain under 4 meV more in the first or 8 meV in the second, and that gain is counted. One that runs out of steps may have up to 50 meV left. The size correction (after Kumagai and Oba) uses a static permittivity of 24 to 33 by axis.", "Only the nearest neighbours are listed, so longer bonds may be left out.", "The remaining notes are on the crystal's structure and ground state.", "The gap in r²SCAN is typically 20 to 30% too narrow, by our tests."], "caution": "Some of these results are doubtful; see the notes after them.", "values": {"host_band_gap_eV": 3.92, "stable_charges": [1, 0], "transition_levels": [{"charges": "+1/0", "above_valence_band_eV": 3.92, "below_conduction_band_eV": 0.0, "kind": "shallow donor"}]}, "structure": {"cell": {"a": 3.726, "b": 5.301, "c": 11.267}, "sites": [["Ba", "2a", 0, 0, 0], ["Sr", "4i", 0, 0, 0.3316], ["O", "2d", 0.5, 0, 0.5], ["O", "4j", 0.5, 0, 0.1783]], "relaxed_in": "r²SCAN", "starting_structure": "a calculated one from the Alexandria database"}, "ground_state": {"method": "r²SCAN", "program": "our DFT code", "energy_above_hull_meV_per_atom": 25, "magnetic_order": "none"}, "notes_on_the_results": {"notes": ["VASP then ran HSE06 on two of the defect's structures and on the perfect cell, with the atoms held. Those are the states that were stable in r²SCAN or might become so, with any other spin that lay lowest in PBEsol but that neither of the two could hold, and the hybrid hasn't tested any other charge. The valence-band top is the perfect cell's highest level, moved by r²SCAN's step from its k-point to the true top, and the gap of 3.9 eV is HSE06's by our DFT code.", "As the Fermi level rises through the gap, the defect's charge goes from +1 to 0. (+1/0) is shallow: no deeper state of its electron was found, and a hydrogen-like model with a calculated band mass of 0.5 free-electron masses binds it by under 0.01 eV. No negative state was found to be stable in the gap.", "Counting from the valence-band top, the study from r²SCAN's energies, in the same gap, has (+1/0) shallow, under 0.01 eV from the conduction-band bottom by a hydrogen-like model.", "At a charge of +1, it has 6 O at 2.44 to 2.52 Å, where Sr had 6 O at 2.54 to 2.66 Å.", "In HSE06 some of the charge is in a band at a charge of 0, so that state is left out.", "Where La has a partly filled d or f shell, its levels are less sure, since its structures and spins come from semilocal functionals, and a hybrid too can misplace such a shell. At a charge of −1 the extra electrons spread widely from each of the search's usual starting structures that settled in PBEsol, whose conduction band lies too low. So four distorted starting structures were relaxed again at a k-point where that band lies 0.28 eV higher. None gave a settled structure with those electrons localised in the gap. A DX centre isn't ruled out.", "These further numbers aren't settled. A state at a charge of 0 isn't counted, since some of the charge is in a band. If it is counted, then by HSE06's own states, at +1 and 0, (+1/0) lies 0.04 eV inside the conduction band. The energy of so spread an electron depends on the cell. At its one k-point, the perfect crystal's lowest empty level lies 0.34 eV above the conduction-band bottom, and the electron gains up to 0.13 eV by exchange with itself.", "A shallow level's depth isn't the hybrid's own, since the model takes its mass and permittivity from the study in r²SCAN. HSE06 often makes so wide a gap too narrow, by a few tenths of an eV or, in the widest, by over 2 eV, so levels may lie further from one edge or both than is given, and one just inside the true gap may be missed.", "Another form of this crystal is 4 meV per atom lower, so this one may be unstable to a distortion that this supercell can't hold."], "on_the_method": {"known_error": "Twenty donors' levels were 0.13 eV from measured ones on average, but the eight deeper than 0.1 eV were 0.3 off and the worst 1.2."}}, "run_times": {"this_property": ["Our DFT code, r²SCAN single point (6 atoms, 72 k-points): 7 s on 4 vCPUs (AMD EPYC).", "Our DFT code, HSE06 single point with band energies (6 atoms, 72 k-points, bands at 1 k-point): 9 s on 16 vCPUs (AMD EPYC).", "Our DFT code, r²SCAN single point with band energies (6 atoms, 243 k-points, bands at 4 k-points): 8 s on 4 vCPUs (AMD EPYC).", "Our DFT code, r²SCAN DFPT Γ-point phonons, permittivity and Born charges with their ground state (6 atoms, 135 k-points, further k-points of its own for the field's response): 19 s on 16 vCPUs (AMD EPYC).", "pydefect, finite-size charge corrections, 12 runs: 2 to 3 s each on 4 vCPUs (AMD EPYC), summing to 29 s.", "Its runs, timed or not, include those on the perfect crystal, and the semilocal search for the defect's structures."]}}